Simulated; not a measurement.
{"property": "XPS core-level shifts at a defect", "host": "β-Ga₂O₃", "formula": "Ga2O3", "space_group": "C2/m", "defect": "C on a site of O next to an interstitial H", "symbol": "C_O–H_i(+3)", "charge": 3, "series": ["Core-level shifts of C in β-Ga₂O₃", "Core-level shifts of the host's atoms around a guest on a site of O next to an interstitial H in β-Ga₂O₃"], "method": "Every value is calculated by DFT, and not measured, in the plane-wave PAW program VASP 6.6.1. The cell has 170 sites, on a lattice from r²SCAN in our DFT code, with one mean-value k-point, a cutoff of 410 eV, a finer grid for the density than usual and the PAW files C, Ga_d_GW, H and O. The start is the lowest state of this charge in an earlier search of many sites, shapes and spins, in r²SCAN and HSE06. Its relaxation is in the meta-GGA r²SCAN, as a closed shell. That state's bonds, charges and core levels are used to choose at most three atoms, within 5.5 Å of the defect. On that structure, r²SCAN, the screened hybrid HSE06 and the GGA PBEsol give each one's binding energy as the difference of two total energies (ΔSCF), without and with a whole core hole. Its electron leaves the cell, the valence electrons relax, and the atoms and the other core electrons are held. The hole has no spin, and there is no spin–orbit coupling. Such an energy holds a constant of the PAW file, so only its shift is given, from a reference in the same supercell. Our own code aligns each cell with the perfect one by its far atoms' core levels, and takes out the potential of a charged defect's images, as Kumagai and Oba's point charges (Phys. Rev. B 89, 195205) in the crystal's calculated static permittivity. Bader charges are from critic2, with the smooth valence density summed in the whole density's basins, so they can differ from all-electron ones. The warm-ups start from neutral atoms' density, which in a charged cell draws a harmless warning from VASP's mixer (BRMIX).", "definitions": "A positive shift is to a higher binding energy. It's that between two peaks of one sample, with one Fermi level, in the limit of few defects. A defect that moves the Fermi level also moves all the peaks together, which isn't counted. A charged defect's own potential is counted, with no screening by free carriers or by a nearby defect of the other sign. The initial-state part is from the Kohn–Sham core level in the ground state, and the screening part is the rest, which is negative where the electrons screen the hole better than at the reference. The final state is the one that an SCF with a closed shell reached, and there are no satellites, widths or intensities. Few atoms lie beside a dilute defect, so a shift doesn't show that its peak could be seen. A small v is a vacancy.", "lab_check": "This method missed its lab check, whose mark was a mean miss of 25%. On 36 shifts of a host's atom with one or two known bonds changed, r²SCAN's mean miss was 0.63 eV, or 56% of the measured shifts' mean size (59% in HSE06 and 52% in PBEsol). Of the 34 that were measured at 0.3 eV or more, it gave 33 the right sign and 1 almost no shift, but it gave the smaller shift of Si–H in silicon the wrong sign. All are lines of O, C, Si, Ge or As, so no metal's line was checked, and none was measured at a lone defect in a bulk crystal. They are of the same bond at a surface, at an interface or in a film, where its strain, screening and charge differ. Our shift was too large in 13 of the 14 where our defect was charged (mostly O–H), and too small in 15 of the 22 where it was neutral. On 6 shifts between two forms of a guest, mostly in heavily doped or implanted samples, r²SCAN's mean miss was 2.55 eV (89%), with every sign right. Most of that miss is from two shifts in SiO₂ between forms of opposite charge, which it made about 2.5 times too large.", "known_error": "In our tests in r²SCAN, a cell about twice as large moved 35 shifts at 16 charged defects by a mean 0.02 eV (1.5% of their mean size) and at most 0.08, and 12 shifts at 6 neutral ones by a mean 0.04 eV (6%) and at most 0.15, at a deep defect in silicon. A cutoff of 600 eV with harder PAW files for the light elements moved 20 shifts by a mean 0.01 eV (0.7%). Like atoms' core levels in the perfect cells differ by up to 0.04 eV, and mostly by under 0.01, so a shift of under 0.1 eV means little. Searching 61 defects again, with three times the random moves, found a lower state at 7 of their 183 stable charges (4%).", "notes": ["H has no core level."], "lines": [{"line": "C 1s", "atom": "C1", "which": "the defect's own C", "neighbours_in_r²SCAN": "1 H at 1.09 Å, 2 O at 1.46 Å and 1 Ga at 2.00 Å", "Bader_charge_in_r²SCAN_e": 0.54, "against": "the line of C_i(+4) in the same crystal", "note": "With the hole in the reference the lowest empty level lies only 0.03 eV in r²SCAN above the highest filled one, at this k-point, and the far atoms feel only part of the charge that they do of a hole in the perfect crystal (50% in r²SCAN). So some charge may have fallen towards that hole, or another final state may lie close by, and this shift is less sure.", "shift_eV": {"r²SCAN": -4.24, "HSE06": -4.69}, "no_value": {"PBEsol": "Its reference gave no value. With the core hole, the far atoms feel about half of the usual charge or less, by a rough test of ours. So unless a filled defect level is only polarised, the valence band may have given the defect much of an electron, leaving a hole spread over the cell, whose energy this cell can't give."}, "agreement_between_methods": "The two methods agree on the sign. They span 0.45 eV, or 10% of their mean size.", "parts_in_r²SCAN_eV": {"initial_state": -3.9, "screening": -0.34}, "alignment_and_images_included_in_r²SCAN_eV": -0.34, "reference_sites_in_r²SCAN": [{"neighbours": "3 O at 1.29 to 1.30 Å", "Bader_charge_e": 2.3}]}, {"line": "O 1s", "atom": "O4", "which": "the O whose bonds the defect changes most, or one of several such, which is on or near a site of its own, 1.5 Å from the nearest part of the defect", "neighbours_in_r²SCAN": "1 C at 1.46 Å and 2 Ga at 1.93 to 2.14 Å", "Bader_charge_in_r²SCAN_e": -1.2, "against": "the line of O on the same kind of site in the perfect crystal", "shift_eV": {"r²SCAN": 2.45, "HSE06": 2.49, "PBEsol": 2.37}, "shift_from_the_mean_line_of_all_its_sites_eV": {"r²SCAN": 2.23, "HSE06": 2.26, "PBEsol": 2.15}, "agreement_between_methods": "The three methods agree on the sign. They span 0.12 eV, or 5% of their mean size.", "parts_in_r²SCAN_eV": {"initial_state": 2.4, "screening": 0.05}, "alignment_and_images_included_in_r²SCAN_eV": 0.86, "reference_sites_in_r²SCAN": [{"share": 0.33, "neighbours": "4 Ga at 1.87 to 2.08 Å", "Bader_charge_e": -1.31, "shift_from_the_mean_eV": 0.1}, {"share": 0.33, "neighbours": "3 Ga at 1.84 to 1.94 Å", "Bader_charge_e": -1.3, "shift_from_the_mean_eV": 0.12}, {"is_this_atom's": true, "share": 0.33, "neighbours": "3 Ga at 1.84 to 1.94 Å", "Bader_charge_e": -1.3, "shift_from_the_mean_eV": -0.22}]}, {"line": "Ga 2p", "atom": "Ga5", "which": "the Ga whose bonds the defect changes most, or one of several such, which is on or near a site of its own, 2.0 Å from the nearest part of the defect", "neighbours_in_r²SCAN": "3 O at 1.83 to 1.89 Å and 1 C at 2.00 Å", "Bader_charge_in_r²SCAN_e": 1.72, "against": "the line of Ga on the same kind of site in the perfect crystal", "shift_eV": {"r²SCAN": 0.71, "HSE06": 0.72, "PBEsol": 0.68}, "shift_from_the_mean_line_of_all_its_sites_eV": {"r²SCAN": 0.76, "HSE06": 0.76, "PBEsol": 0.75}, "agreement_between_methods": "The three methods agree on the sign. They span 0.04 eV, or 6% of their mean size.", "parts_in_r²SCAN_eV": {"initial_state": 0.92, "screening": -0.21}, "alignment_and_images_included_in_r²SCAN_eV": 0.85, "reference_sites_in_r²SCAN": [{"is_this_atom's": true, "share": 0.5, "neighbours": "4 O at 1.84 to 1.87 Å", "Bader_charge_e": 1.91, "shift_from_the_mean_eV": 0.04}, {"share": 0.5, "neighbours": "6 O at 1.94 to 2.08 Å", "Bader_charge_e": 2.0, "shift_from_the_mean_eV": -0.04}]}], "structure_in_r²SCAN": {"shape": "One C lies between the sites, with 1 H at 1.09 Å, 2 O at 1.46 Å and 1 Ga at 2.00 Å. One H lies between the sites, with 1 C at 1.09 Å, 4 O at 2.06 to 2.18 Å and 4 Ga at 2.44 to 2.46 Å. A 3-fold site of O is empty, 1.36 Å from the C and 1.09 Å from the H. Those two atoms are 1.09 Å apart. Of the host's other atoms, these have drawn apart: Ga–O from 1.94 to 2.70 Å and O–Ga from 1.94 to 2.69 Å. The empty site of O is of kind 3 of 3, which has 3 Ga at 1.84 to 1.94 Å in the perfect crystal.", "largest_force_eV_per_Å": 0.03, "triplet_above_the_closed_shell_at_this_structure_and_k_point_eV": 3.42, "nearest_and_most_shifted_atoms": {"columns": "atom, x, y and z (Å from the defect's middle), Bader charge (e), and initial-state shift (eV; C 1s, Ga 2p and O 1s) from its own site in the perfect crystal, or for one of the defect's own atoms from its reference", "rows": ["C1 0.449 -0.001 -0.587 +0.54 -3.90", "H2 0.282 0.001 0.490 +0.00 –", "O3 1.298 -1.143 -0.894 -1.19 +2.39", "O4 1.298 1.142 -0.897 -1.20 +2.40", "Ga5 -1.120 -0.004 -1.831 +1.72 +0.92", "O6 0.752 -1.506 1.989 -1.30 +1.14", "O7 0.751 1.511 1.988 -1.30 +1.12", "Ga8 -1.175 -1.705 1.506 +1.95 +1.50", "Ga9 -1.175 1.710 1.506 +1.95 +1.49", "Ga10 2.170 1.525 0.779 +1.91 +1.26", "Ga11 2.171 -1.520 0.781 +1.91 +1.26", "O12 -1.281 0.002 2.569 -1.29 +1.49", "Ga13 2.092 -0.004 -2.523 +1.99 +1.54", "O14 0.200 -0.006 -3.183 -1.30 +0.80", "O15 -2.939 1.496 0.882 -1.29 +1.11", "O16 -2.940 -1.503 0.884 -1.29 +1.12"]}, "references": {"C_i(+4)": "One C lies between the sites, with 3 O at 1.29 to 1.30 Å. Of the host's other atoms, these have drawn apart: Ga–O from 1.94 to 2.81 Å and Ga–O from 1.94 to 2.80 Å."}, "primitive_cell_Å": ["0.0000 3.0398 0.0000", "-1.3888 0.0000 5.6410", "6.1283 -1.5199 0.0022"], "supercell_matrix": [[-2, -2, -1], [-4, 1, 0], [1, -1, -2]], "nearest_image_Å": 12.6}, "run_times": ["r²SCAN relaxation in VASP, with core levels and a triplet's single point, 2 runs (171 atoms): 2,735 to 2,844 s each on 16 vCPUs (AMD EPYC).", "r²SCAN relaxation of the perfect cell in VASP, with core levels (170 atoms): 1,010 s on 16 vCPUs (AMD EPYC).", "r²SCAN single point in VASP, and its Bader charges in critic2, 3 runs (170 to 171 atoms): 614 to 851 s each on 16 vCPUs (AMD EPYC).", "r²SCAN single points without a core hole and with each, in VASP, from a semilocal warm-up, 4 runs (170 to 171 atoms): 1,488 to 2,615 s each on 16 vCPUs (AMD EPYC).", "HSE06 single point without a core hole, in VASP, from a semilocal warm-up, 3 runs (170 to 171 atoms): 1,818 to 3,354 s each on 16 vCPUs (AMD EPYC, Intel Xeon).", "HSE06 single point with a core hole, in VASP, from a semilocal warm-up, 9 runs (170 to 171 atoms): 2,048 to 4,410 s each on 16 vCPUs (AMD EPYC, Intel Xeon).", "PBEsol single points without a core hole and with each, in VASP, from a semilocal warm-up, 4 runs (170 to 171 atoms): 679 to 1,132 s each on 16 vCPUs (AMD EPYC, Intel Xeon).", "PBEsol single point without a core hole, in VASP, from a semilocal warm-up (170 atoms): 371 s on 16 vCPUs (AMD EPYC)."]}